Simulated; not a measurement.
{"formula": "Ta2V2C3", "space_group": "C2/m", "property": "Bader charges", "method": {"name": "r²SCAN, with Bader's analysis of the density", "program": "our DFT code", "known_error": "In our tests on over 100 crystals, our DFT code's and VASP's mean charges of an element differed by 0.01 e in the median, and by about 0.3 e at most, in perchlorates, where our DFT code's match a calculation with all the electrons."}, "notes": ["Sites are numbered by element in the order of the structure's list, and are given only where an element's atoms differ by 0.05 e or more.", "A Bader charge is not an oxidation state: in a salt it's usually smaller, and in an alloy it also counts how the atoms share the space.", "Our own script averages the atoms' charges, and gives any maximum of the density on a bond between two like atoms of a non-metal or metalloid to those atoms.", "Electrons between the atoms, as in an electride, count as an atom's unless the density has a maximum there.", "The values leave out spin–orbit coupling."], "values": {"mean_charges_e": {"Ta": 1.68, "V": 1.24, "C": -1.94}, "charges_of_unlike_sites_e": {"C1": -2.02, "C2": -1.91}, "mean_basin_volumes_Å3": {"Ta": 12.9, "V": 9.8, "C": 11.2}}, "structure": {"cell": {"a": 10.317, "b": 3.064, "c": 5.201, "beta": 106.11}, "sites": [["Ta", "4i", 0.3832, 0, 0.1426], ["V", "4i", 0.1466, 0, 0.3519], ["C", "2a", 0, 0, 0], ["C", "4i", 0.2475, 0, 0.7471]], "relaxed_in": "r²SCAN", "starting_structure": "a calculated one from the Alexandria database"}, "ground_state": {"method": "r²SCAN", "program": "our DFT code", "energy_above_hull_meV_per_atom": 2, "magnetic_order": "none"}, "run_times": {"this_property": ["Our DFT code, r²SCAN single point with Bader charges (7 atoms, 1,152 k-points): 10 s on 16 vCPUs (AMD EPYC)."]}}